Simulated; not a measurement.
{"formula": "Rb2TlBi", "space_group": "P2_1/m", "property": "spin–orbit splittings at the band edges", "method": {"name": "r²SCAN with spin–orbit coupling", "program": "dft", "known_error": "In our tests on 11 semiconductors with no atom heavier than tellurium, r²SCAN's split-off energies were typically 5% under the measured ones (in Carrier and Wei, arXiv:cond-mat/0403409), while its gaps are usually too narrow, and its spin splittings have had only one test against measurement (Sakano et al., arXiv:1205.3005)."}, "notes": ["The bands, and so the gap, were made self-consistent with spin–orbit coupling, with no atom moved.", "The crystal has an inversion, which with time reversal keeps every level twofold, so no band's spins are split.", "Coordinates of k are in the reciprocal axes of the conventional cell.", "The remaining notes are on the crystal's structure and ground state.", "The ground state's two gaps alone don't show whether spin–orbit coupling has inverted the bands.", "Without spin–orbit coupling, the gap in r²SCAN+rVV10 of a compound of Pb, Bi or Po can be far wider than the real one, as it is in PbTe and Bi₂Te₃.", "With spin–orbit coupling a gap in r²SCAN+rVV10 is usually too narrow, unless the bands are inverted, so it needn't be nearer the real one than the gap without."], "caution": "Some of these results are doubtful; see the notes after them.", "values": {"r²SCAN_gap_without_the_coupling_eV": 0.49, "r²SCAN_gap_with_the_coupling_eV": 0.22, "valence_top_at": "near k = (0.33, 0, 0)", "conduction_bottom_at": "zone-boundary point k = (0.5, 0, −0.5)", "valence_spin_splitting_meV": 0, "valence_spin_splitting_coefficient_α_eV_Å": 0, "conduction_spin_splitting_meV": 0, "conduction_spin_splitting_coefficient_α_eV_Å": 0}, "structure": {"cell": {"a": 7.432, "b": 4.839, "c": 10.586, "beta": 109.92}, "sites": [["Rb", "2e", 0.2158, 0.25, 0.428], ["Rb", "2e", 0.7266, 0.25, 0.9256], ["Tl", "2e", 0.6442, 0.25, 0.2837], ["Bi", "2e", 0.1494, 0.25, 0.7839]], "relaxed_in": "r²SCAN+rVV10", "starting_structure": "a guess, made by putting other elements into another crystal's structure, and relaxing or resizing it with learned potentials"}, "ground_state": {"method": "r²SCAN+rVV10", "program": "dft", "energy_above_hull_meV_per_atom": 0, "magnetic_order": "none"}, "notes_on_the_results": {"notes": ["In so narrow a gap the coupling may have inverted the bands, which this calculation doesn't check.", "Without the coupling, neither edge is a threefold level that lies clear of the other bands, so no split-off energy is given."]}, "run_times": {"this_property": ["r²SCAN single point, 2 runs (8 atoms): 8 s (36 k-points) and 18 s (120 k-points) on 4 vCPUs.", "r²SCAN single point with band energies (8 atoms, 72 k-points, bands at 120 k-points): 8 s on 16 vCPUs (AMD EPYC).", "r²SCAN single point with band energies, 2 runs (8 atoms, 72 k-points): 12 s (bands at 45 k-points) and 20 s (bands at 41 k-points) on 4 vCPUs.", "r²SCAN+SOC single point with band energies (8 atoms, 50 k-points, with a search for the band edges over many further k-points): 29 s on 16 vCPUs (Intel Xeon).", "Together these used 14 vCPU-minutes."]}}